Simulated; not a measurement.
{"material": "amorphous In₃₂Zn₃₀Zr₂₃Hf₁₅ oxide", "nominal_atomic_percent": {"Hf": 5.91, "In": 12.6, "O": 60.63, "Zn": 11.81, "Zr": 9.06}, "how_its_cells_were_made": "The learned potential PET-MAD-S 1.6 cooled 6 melts of about 100 atoms (starting temperature 3700 to 4100 K) at 81 to 250 K/ps, with its pressure corrected to DFT's, to 45% of their starting temperature, and then to 300 K in a few ps. VASP, in r²SCAN+rVV10 without spin, then relaxed each glass's atoms and volume at 0 K. Springs kept the hot anions from pairing. So fast a quench leaves more disorder than a real glass has, and the composition may really crystallise or unmix.", "cell": "Number 6 of 6. One cell's values scatter about the glass's.", "atoms_in_the_cell": {"Hf": 6, "In": 14, "O": 63, "Zn": 12, "Zr": 9}, "structure": {"method": "A learned potential's quench, last relaxed in r²SCAN+rVV10 by our DFT code.", "cubic_cell_side_angstrom": 10.894, "positions_angstrom": {"Hf": [[7.54, 1.55, 7.36], [7.16, 9.93, 9.18], [4.94, 3.91, 2.24], [2.32, 3.35, 3.96], [5.44, 1.64, 10.53], [9.14, 8.52, 6.57]], "In": [[4.11, 1.69, 7.52], [4.96, 6.94, 0.58], [2.14, 1.27, 0.43], [9.56, 6.99, 2.36], [8.54, 10.86, 4.58], [6.85, 7.29, 4.22], [10.56, 4.31, 0.82], [1.9, 6.43, 2.68], [7.46, 4.5, 10.72], [5.31, 3.98, 5.51], [2.73, 4.27, 10.61], [8.99, 7.31, 9.86], [4.09, 9.73, 5.76], [3.91, 9.56, 9.09]], "O": [[5.87, 2.54, 6.84], [3.44, 3.33, 8.69], [0.63, 0.1, 10.19], [6.68, 0.06, 0.1], [6.0, 7.91, 2.34], [7.47, 5.75, 9.03], [8.14, 10.56, 6.67], [1.8, 6.07, 6.98], [9.61, 0.6, 0.84], [2.92, 4.58, 2.07], [7.41, 0.24, 2.85], [4.79, 5.57, 6.98], [0.57, 3.84, 7.78], [7.36, 8.44, 10.61], [7.68, 7.08, 6.55], [1.94, 5.24, 4.56], [8.16, 5.87, 3.45], [5.43, 0.29, 5.24], [8.38, 0.78, 9.1], [4.54, 10.72, 2.42], [4.09, 5.77, 10.0], [6.26, 2.33, 1.44], [10.64, 8.23, 10.85], [3.95, 2.78, 0.62], [1.83, 10.34, 1.59], [4.03, 2.39, 3.45], [9.34, 2.9, 2.73], [6.0, 5.21, 1.17], [3.36, 8.13, 6.84], [9.78, 4.55, 5.67], [10.82, 1.18, 7.87], [8.84, 8.92, 1.89], [4.61, 5.25, 4.01], [0.4, 8.24, 2.63], [0.3, 9.34, 6.68], [1.99, 8.74, 9.18], [2.43, 7.77, 4.27], [4.81, 8.94, 0.03], [6.16, 3.28, 9.62], [3.1, 10.81, 7.48], [2.38, 10.39, 4.74], [5.71, 8.94, 8.16], [0.71, 2.51, 4.88], [7.24, 4.67, 5.79], [1.63, 1.99, 2.48], [9.93, 6.58, 7.94], [0.09, 5.4, 2.5], [1.07, 5.6, 10.42], [5.18, 7.83, 5.25], [9.03, 3.11, 10.84], [8.74, 3.17, 7.81], [8.79, 8.92, 8.53], [3.27, 3.13, 5.85], [9.03, 5.86, 0.52], [6.45, 3.17, 3.78], [10.46, 7.51, 5.17], [2.91, 7.46, 1.2], [3.72, 0.56, 10.17], [8.65, 1.99, 5.44], [5.89, 0.71, 8.57], [10.5, 10.68, 3.71], [8.22, 8.83, 4.71], [0.9, 2.87, 10.71]], "Zn": [[1.09, 10.52, 8.21], [1.59, 7.52, 10.61], [3.51, 9.35, 1.41], [1.54, 7.98, 7.46], [0.54, 5.57, 8.58], [5.81, 7.31, 7.19], [8.19, 1.77, 1.52], [10.75, 1.66, 3.23], [2.69, 0.44, 3.15], [2.42, 4.16, 7.27], [5.05, 4.65, 8.72], [0.33, 5.82, 5.51]], "Zr": [[5.65, 1.1, 3.47], [10.49, 2.64, 6.56], [8.4, 5.23, 7.3], [10.71, 9.8, 1.17], [3.47, 6.54, 5.52], [0.8, 9.1, 4.51], [10.07, 1.52, 9.85], [6.94, 9.43, 1.46], [8.37, 3.96, 4.2]]}}, "density": {"method": "The volume that VASP's r²SCAN+rVV10 gave after the learned potential's quench.", "known_error": "It was 4% from the measured density (root mean square) in 45 oxide glasses and dense films.", "g_per_cm3": 6.8}, "thermal_conductivity": {"method": "Calculated by the harmonic theory of Allen and Feldman, in r²SCAN+rVV10 without spin, by our plane-wave PAW DFT code. That relaxed the cell's atoms again at its volume, to 0.003 eV/Å, and found its force constants by perturbation theory, at 500 eV and Γ. They were interpolated to 4×4×4 wavevectors, with the long-ranged forces of the Born charges. A mode's diffusivity sums its couplings to the others by the heat flux, and we gave that sum's delta function a Gaussian's standard deviation of 0.98 meV, which is four spacings of the lower half of the modes. The modes have Bose–Einstein statistics, and the structure is frozen at every temperature. Anharmonicity, the long free paths of sound waves, any electrons' heat and a film's interfaces are left out.", "known_error": "It usually reads low, and it failed its check on films. For about 55 bulk oxide glasses at room temperature, it gave a median 0.8 of the measured value, and 0.65 to 1.1 for eight in ten. About a quarter of those were measured as diffusivities, which we multiplied by our own heat capacities. For 19 oxide and nitride films the median was 0.8 too, but that range was 0.5 to 1.6, and it predicted the changes between one laboratory's films no better than assuming none. In–Zn and In–Ga–Zn oxides read 0.45 to 0.75, and no oxide of Hf or Zr could be checked. Other temperatures are nearly unchecked, and the cold values can be much lower still, as Si₃N₄'s was at 100 K.", "at_300_k_w_per_m_k": 0.847, "along_x_y_and_z_at_300_k_w_per_m_k": [0.821, 0.959, 0.76], "by_temperature_w_per_m_k": {"100 K": 0.45, "150 K": 0.606, "200 K": 0.717, "250 K": 0.793, "300 K": 0.847, "400 K": 0.911, "500 K": 0.946, "600 K": 0.967}}, "dielectric_response": {"method": "Perturbation theory in r²SCAN+rVV10 by our DFT code, on a shifted 2×2×2 mesh, with the ions' part from the harmonic modes at Γ. One soft mode can dominate that part in a cell.", "known_error": "These weren't themselves checked against measurements. In 356 oxide cells both constants were a median 2% above those of a method in VASP, whose static constant erred by about 25% against measured oxides. That one was 1.6 to 1.8 times too high for five of nine films with much La or Zr, and only 0.4 to 0.6 of the four highest measured constants, those of Nb₂O₅, SrTa₂O₆, LaLuO₃ and a bismuth borate.", "electronic_dielectric_constant": 4.44, "static_dielectric_constant": 21.4, "mean_born_charges_e": {"Hf": 4.88, "In": 3.35, "O": -2.35, "Zn": 2.2, "Zr": 5.03}}, "notes_on_the_results": {"remarks": ["1 of the 6 melts showed Bragg peaks at first, and ended amorphous only when cooled again, faster."]}, "run_times": ["r²SCAN+rVV10 relaxation, perturbation theory with a field and Allen–Feldman sums in our DFT code (104 atoms): 747 s on 16 vCPUs (AMD EPYC)."]}